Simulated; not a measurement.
{"formula": "FePdO4", "space_group": "I4_1md", "property": "phonon spectrum", "method": {"name": "harmonic phonons by finite displacements in r²SCAN+U", "program": "The DFT code for the forces and phonopy 4.13 for the interpolation, with our own scripts for the force constants and sums", "known_error": "In our tests on crystals that r²SCAN makes magnetic metals, the highest optical frequency at Γ, without any longitudinal shift, was typically 4% from the measured one and at worst 19% (12 crystals), but it gave a stable ferromagnet (hcp Co) a large imaginary mode in two programs."}, "notes": ["The force constants are from frozen waves at 4 distinct wavevectors, on a superlattice that is at least 10 Å across.", "The electrons are smeared by 0.15 eV, which weakens any anomaly that comes from the Fermi surface.", "The sums over the modes are given whether or not the crystal survives to each temperature, and leave out anharmonicity, thermal expansion, the electrons' part and the spins' part.", "The k-points can move a metal's low modes far: in our tests a denser mesh raised one by half in one metal, and made a large imaginary one real in another.", "An instability that the Fermi surface causes between the calculated wavevectors could be missed, as could a weak one to a uniform strain.", "The Debye temperature is that of a Debye spectrum with the same mean frequency, and can lie far from the usual one, which rests on the sound waves.", "Wavevectors q are in the reciprocal axes of the conventional cell.", "The remaining notes are on the crystal's structure and ground state.", "r²SCAN+U can choose the wrong magnetic order, or give one to a crystal that really has none."], "caution": "Some of these results are doubtful; see the notes after them.", "structure": {"cell": {"a": 6.378, "c": 6.06}, "sites": [["Fe", "4a", 0, 0, 0], ["Pd", "4a", 0, 0, 0.4964], ["O", "8b", 0, 0.1914, 0.7552], ["O", "8b", 0, 0.1921, 0.2384]], "relaxed_in": "r²SCAN+U (U = 2.5 eV on Fe)", "starting_structure": "a calculated one from the Alexandria database"}, "values": {"has_imaginary_modes": false, "highest_frequency_cm-1": 700, "optical_frequencies_at_gamma_cm-1": [53, 140, 140, 190, 224, 224, 226, 237, 237, 239, 269, 276, 276, 310, 310, 326, 330, 406, 455, 455, 483, 537, 537, 555, 555, 557, 568, 590, 620, 620, 620, 692, 700], "frequencies_at_zone_boundary_cm-1": {"q = (1/2, 0, 1/2)": [111, 122, 130, 150, 151, 180, 181, 201, 223, 224, 225, 230, 255, 266, 271, 280, 294, 305, 311, 331, 436, 473, 480, 491, 508, 515, 551, 567, 574, 584, 607, 607, 619, 646, 669, 692], "q = (0, 0, 1)": [116, 116, 143, 143, 182, 182, 193, 193, 217, 217, 224, 224, 262, 262, 272, 272, 308, 308, 328, 328, 420, 420, 452, 452, 523, 523, 553, 553, 555, 555, 615, 615, 620, 620, 696, 696], "q = (1/2, 1/2, 0)": [133, 133, 140, 140, 187, 187, 192, 192, 211, 211, 225, 225, 226, 226, 262, 262, 306, 306, 365, 365, 434, 434, 474, 474, 518, 518, 553, 553, 579, 579, 616, 616, 654, 654, 675, 675]}, "dispersion_cm-1": {"(ζ, 0, 0)": {"ζ = 0": [0, 0, 0, 53, 140, 140, 190, 223, 223, 226, 237, 237, 239, 269, 276, 276, 310, 310, 326, 330, 406, 455, 455, 483, 537, 537, 555, 555, 557, 568, 590, 620, 620, 620, 692, 700], "ζ = 1/2*": [63, 95, 134, 160, 175, 175, 185, 197, 210, 212, 226, 231, 233, 253, 270, 286, 292, 325, 330, 345, 422, 444, 452, 476, 525, 532, 551, 551, 562, 578, 610, 615, 619, 655, 673, 697], "ζ = 1": [116, 116, 143, 143, 182, 182, 193, 193, 217, 217, 224, 224, 262, 262, 272, 272, 308, 308, 328, 328, 420, 420, 452, 452, 523, 523, 553, 553, 555, 555, 615, 615, 620, 620, 696, 696]}, "(ζ, ζ, 0)": {"ζ = 0": [0, 0, 0, 53, 140, 140, 190, 223, 223, 226, 237, 237, 239, 269, 276, 276, 310, 310, 326, 330, 406, 455, 455, 483, 537, 537, 555, 555, 557, 568, 590, 620, 620, 620, 692, 700], "ζ = 1/4*": [74, 90, 92, 121, 164, 171, 177, 201, 208, 222, 232, 232, 243, 261, 268, 282, 291, 324, 327, 351, 415, 436, 473, 488, 529, 530, 552, 557, 563, 577, 602, 616, 632, 633, 683, 695], "ζ = 1/2": [133, 133, 140, 140, 187, 187, 192, 192, 211, 211, 225, 225, 226, 226, 262, 262, 306, 306, 365, 365, 434, 434, 474, 474, 518, 518, 553, 553, 579, 579, 616, 616, 654, 654, 675, 675]}, "(0, 0, ζ)": {"ζ = 0": [0, 0, 0, 53, 140, 140, 190, 223, 223, 226, 237, 237, 239, 269, 276, 276, 310, 310, 326, 330, 406, 455, 455, 483, 537, 537, 555, 555, 557, 568, 590, 620, 620, 620, 692, 700], "ζ = 1/2*": [109, 109, 135, 147, 147, 148, 188, 188, 208, 229, 229, 230, 232, 254, 287, 287, 300, 320, 322, 322, 434, 461, 483, 483, 510, 510, 556, 563, 566, 566, 606, 606, 606, 627, 690, 694], "ζ = 1": [116, 116, 143, 143, 182, 182, 193, 193, 217, 217, 224, 224, 262, 262, 272, 272, 308, 308, 328, 328, 420, 420, 452, 452, 523, 523, 553, 553, 555, 555, 615, 615, 620, 620, 696, 696]}}, "density_of_states": {"bin_width_cm-1": 40, "percent_of_modes": [0, 1, 3, 7, 10, 12, 8, 8, 5, 0, 3, 4, 7, 7, 7, 9, 3, 4]}, "mean_frequency_cm-1": 373, "mean_frequency_by_element_cm-1": {"Fe": 267, "Pd": 254, "O": 428}, "debye_temperature_of_the_mean_frequency_K": 715, "widest_gap_cm-1": 40, "branch_groups": [{"branches": 20, "range_cm-1": [0, 366], "kinetic_energy_percent": {"O": 48, "Fe": 27, "Pd": 26}}, {"branches": 14, "range_cm-1": [406, 655], "kinetic_energy_percent": {"O": 90}}, {"branches": 2, "range_cm-1": [669, 700], "kinetic_energy_percent": {"O": 96}}], "zero_point_energy_meV_per_atom": 69.3, "vibrational_free_energy_meV_per_atom": {"50 K": 69, "100 K": 68, "200 K": 61, "298 K": 46, "600 K": -34, "1000 K": -195}, "vibrational_entropy_J_per_K_mol_atoms": {"50 K": 0.7, "100 K": 3.5, "200 K": 10.8, "298 K": 17.5, "600 K": 32.4, "1000 K": 44.5}, "isochoric_heat_capacity_J_per_K_mol_atoms": {"50 K": 1.9, "100 K": 6.9, "200 K": 14.5, "298 K": 18.8, "600 K": 23.0, "1000 K": 24.2}, "isochoric_specific_heat_at_298_K_J_per_g_K": 0.497, "mean_on_site_force_constant_N_per_m": {"Fe": 277, "Pd": 533, "O": 204}, "rms_displacement_along_one_axis_at_298_K_Å": null, "rms_displacement_along_one_axis_at_0_K_Å": null, "rms_displacement_by_axis_at_298_K_Å": null}, "ground_state": {"method": "r²SCAN+U", "program": "dft", "energy_above_hull_meV_per_atom": 95, "magnetic_order": "ferromagnetic"}, "notes_on_the_results": {"notes": ["No mode is imaginary at the wavevectors that were calculated. Between them the interpolation dips to 5i cm⁻¹ in a few modes, which is probably its own error.", "The zone's boundary is listed only where a wave doubles the cell. The softest mode there has 51% of its kinetic energy on Pd and 41% on O. O moves furthest.", "The displacements are unsettled and may be far off, and the sums at 50 to 200 K are less sure than the rest, since they rest on the longest waves, which the interpolation makes too soft.", "It's calculated as a metal, without LO–TO splitting, so if the real crystal has a gap, the top of each band of modes may be too low.", "The forces are those of its calculated ferromagnetic order at 0 K.", "The dispersion's lines are in the reciprocal axes of the conventional cell, and run from Γ up to the wave that doubles the primitive cell. A point with * is interpolated, which is least sure for the lowest branches, and can make a real mode imaginary. Here the interpolation may well make the lowest modes too soft.", "The remaining notes are on the crystal's structure and ground state.", "The crystal comes out as a metal with its U, which suits insulators: a U favours moments, and an order of charges or orbitals that would open a gap can be missed."]}, "run_times": {"this_property": ["r²SCAN+U single point (12 atoms, 8×8×8 k-mesh, spin-polarised): 42 s on 4 vCPUs (AMD EPYC).", "r²SCAN+U single point, 49 runs (spin-polarised): from 24 s (12 atoms, 8×8×8 k-mesh) to 1.8 min (24 atoms, 256 k-points) on 16 vCPUs (AMD EPYC), summing to 65 min.", "phonopy, phonon spectrum and thermal properties from given force constants (12 atoms): 2 s on 4 vCPUs (AMD EPYC).", "phonopy, phonon density of states from given force constants (12 atoms): 2 s on 4 vCPUs (AMD EPYC).", "phonopy, phonon dispersion from given force constants (12 atoms): 2 s on 4 vCPUs (AMD EPYC).", "Together these used 17 vCPU-hours."]}}